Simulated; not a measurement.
{"formula": "Rb5Nb3OF18", "space_group": "I4cm", "property": "electric field gradients and quadrupole couplings", "method": {"name": "r²SCAN", "program": "dft", "known_error": "In our tests on 74 crystals, 83 quadrupole couplings of various elements lay typically 10% from the measured ones, and within 25% four times in five, though small ones can be far off."}, "notes": ["The gradients are for atoms at rest. Vzz is the tensor's principal value of largest size. A coupling is the size of eQVzz/h, for the isotope's tabulated quadrupole moment Q (Stone, IAEA, INDC(NDS)-0833, 2021). A site's number counts its element's sites in the structure's order.", "The remaining notes are on the crystal's structure and ground state.", "In a wide-gap oxide of Ti, V, Nb, Ta, Mo or W, the gap in r²SCAN is typically 0 to 15% below the measured edge of absorption, by our tests."], "caution": "Some of these results are doubtful; see the notes after them.", "values": {"sites": {"Rb1": {"Vzz_1e21_V_per_m2": 1.76, "asymmetry": 0.97, "isotope": "87Rb", "quadrupole_coupling_size_MHz": 5.69, "highest_NQR_line_MHz": 3.26}, "Rb2": {"Vzz_1e21_V_per_m2": 3.78, "asymmetry": 0.95, "isotope": "87Rb", "quadrupole_coupling_size_MHz": 12.2, "highest_NQR_line_MHz": 6.96}, "Nb1": {"Vzz_1e21_V_per_m2": -7.28, "asymmetry": 0.0, "Vzz_axis": "along c (towards a neighbouring O)", "isotope": "93Nb", "quadrupole_coupling_size_MHz": 56.4, "highest_NQR_line_MHz": 9.39}, "Nb2": {"Vzz_1e21_V_per_m2": -5.45, "asymmetry": 0.51, "Vzz_axis": "towards a neighbouring F", "isotope": "93Nb", "quadrupole_coupling_size_MHz": 42.1, "highest_NQR_line_MHz": 6.87}, "O": {"Vzz_1e21_V_per_m2": -1.08, "asymmetry": 0.0, "isotope": "17O", "quadrupole_coupling_size_MHz": 0.667, "highest_NQR_line_MHz": 0.2}, "F1": {"Vzz_1e21_V_per_m2": 7.24, "asymmetry": 0.32}, "F2": {"Vzz_1e21_V_per_m2": 7.06, "asymmetry": 0.83}, "F3": {"Vzz_1e21_V_per_m2": 8.66, "asymmetry": 0.21}, "F4": {"Vzz_1e21_V_per_m2": 8.44, "asymmetry": 0.28}, "F5": {"Vzz_1e21_V_per_m2": 4.33, "asymmetry": 0.49}, "F6": {"Vzz_1e21_V_per_m2": 8.17, "asymmetry": 0.61}}}, "structure": {"cell": {"a": 15.425, "c": 7.81}, "sites": [["Rb", "4b", 0.5, 0, 0], ["Rb", "16d", 0.0835, 0.2216, 0.2224], ["Nb", "4a", 0, 0, 0.4964], ["Nb", "8c", 0.1558, 0.6558, 0.2621], ["O", "4a", 0, 0, 0.2677], ["F", "8c", 0.1352, 0.6352, 0.5062], ["F", "8c", 0.143, 0.643, 0.0157], ["F", "8c", 0.2396, 0.7396, 0.1719], ["F", "16d", 0.0287, 0.3596, 0.7463], ["F", "16d", 0.0456, 0.1158, 0.5257], ["F", "16d", 0.1101, 0.2311, 0.8328]], "relaxed_in": "r²SCAN", "starting_structure": "a calculated one from the Materials Project"}, "ground_state": {"method": "r²SCAN", "program": "dft", "energy_above_hull_meV_per_atom": 0, "magnetic_order": "none"}, "notes_on_the_results": {"notes": ["By Löwdin's projections, Nb1's d orbitals hold 2.83 electrons, and dxy + dx²−y² − (dxz + dyz)/2 − dz² is −0.24, with z along the axis of Vzz; Nb2's d orbitals hold 2.65 electrons, and dxy + dx²−y² − (dxz + dyz)/2 − dz² is −0.02, with z along the axis of Vzz. These counts move charge from anions to cations, so they compare only between sites with like neighbours, and to about 0.03 electron. A positive imbalance makes Vzz more positive, but uneven p orbitals, which aren't counted, often outweigh it.", "Where the asymmetry is near 1, Vzz's sign and axis say little."]}, "run_times": {"this_property": ["r²SCAN single point with electric field gradients (54 atoms, 45 k-points): 27 s on 16 vCPUs (AMD EPYC).", "r²SCAN single point (54 atoms, 45 k-points): 36 s on 16 vCPUs (AMD EPYC).", "Together these used 17 vCPU-minutes."]}}